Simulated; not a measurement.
{"formula": "K3Pm3NpS8", "space_group": "R-3m", "property": "refractive index and optical absorption", "method": {"name": "r²SCAN+rVV10 by independent particles, moved to HSE06's gap, without excitons, local fields, phonons or spin–orbit coupling", "program": "our DFT code", "known_error": "We have no test on magnets or with 4f electrons held in the core, and in our tests on 54 other crystals with direct gaps over 1.2 eV, it missed the refractive index measured below the gap by 3% on average."}, "notes": ["Spin–orbit coupling, which is left out, splits a partly filled f shell, and may change the gap and this spectrum markedly.", "The onsets share the error of HSE06's gap. We have no test on such magnets, and in our tests on four magnetic dioxides of actinides HSE06 missed the measured gap by 0.3 eV on average.", "The remaining notes are on the crystal's structure and ground state.", "Pm is calculated as trivalent, with its 4f electrons held in the core, so their moment and levels are left out. Its PAW file is pslibrary's, regenerated with an added f projector that was set by agreement with VASP.", "A partly filled 5f shell has several states in r²SCAN, and a calculation can end in one that is up to 0.1 eV per atom above the lowest, with another gap and another ranking of the magnetic orders.", "The ground state's moments on neptunium are the spins alone, without the orbital moments that spin–orbit coupling brings. The real moments on neptunium, and their order, may be quite different, or they may vanish.", "r²SCAN puts the filled 5f levels of neptunium too high and the empty ones too low, so the real gap may be much wider than r²SCAN's.", "The ground state's values with spin–orbit coupling are our DFT code's without it, plus the changes that VASP finds in r²SCAN, since our DFT code can't add it with our PAW files that hold 4f electrons in the core.", "r²SCAN+rVV10 can choose the wrong magnetic order, or give one to a crystal that really has none."], "caution": "Some of these results are doubtful; see the notes after them.", "structure": {"cell": {"a": 8.195, "c": 22.11}, "sites": [["K", "9d", 0.5, 0, 0.5], ["Pm", "9e", 0.5, 0, 0], ["Np", "3a", 0, 0, 0], ["S", "6c", 0, 0, 0.2639], ["S", "18h", 0.1603, 0.8397, 0.0672]], "relaxed_in": "r²SCAN+rVV10", "starting_structure": "a calculated one from the Alexandria database"}, "values": {"refractive_index_at_long_wavelengths": 2.05, "electronic_permittivity": 4.21, "refractive_index_at_589_nm": 2.12, "refractive_index_at_589_nm_by_polarisation": {"across c": 2.17, "along c": 2.01}, "birefringence_at_long_wavelengths": 0.14, "birefringence_at_589_nm": 0.164, "abbe_number": 22, "onset_of_direct_absorption_at_1_per_μm_eV": 3.42, "onset_above_band_gap_eV": 0.44, "onset_of_direct_absorption_at_10_per_μm_eV": 4.22, "direct_absorption_at_589_nm_per_μm": 0, "efficiency_of_an_ideal_solar_cell_0.5_μm_thick_by_direct_absorption_percent": 0.8}, "ground_state": {"method": "r²SCAN+rVV10", "program": "our DFT code", "energy_above_hull_meV_per_atom": 31, "magnetic_order_without_4f_moments": "antiferromagnetic"}, "notes_on_the_results": {"notes": ["Every transition is moved up by 1.94 eV, which makes the least direct gap 3.05 eV, as in HSE06. The band gap in HSE06 is 2.99 eV, and without phonons nothing is absorbed between the two.", "The transition across r²SCAN+rVV10's least direct gap is forbidden or nearly so: its Kane energy 2|p|²/m is under 0.01 eV. The first transition at that point whose mean Kane energy is 1 eV or more lies 2.92 eV higher.", "Direct absorption that is under 1 per μm, but can still matter in a thick piece, begins at the least direct gap of 3.05 eV.", "Some polarisation reaches 1 per μm at 3.39 eV, but from 3.62 to 3.81 eV none does, and only at 4.04 eV do they all. By axis, it is first reached at 3.41 eV across c and 4.01 eV along c. In between, the strongest absorption falls back to 0.00 per μm, at 3.71 eV.", "Up to 10 eV, the mean ε₂, smoothed by 0.1 eV, has peaks of 5.1 at 6.1 eV and 8.2 at 8.7 eV.", "Sunlight (AM1.5G) offers 1.9 mA/cm² above the band gap of 2.99 eV, of which a film 500 nm thick on a mirror, with no reflection at its front, absorbs 0.3 by direct transitions. With only the radiative loss of a perfect absorber with that gap, a film's efficiency would be 0.8%. That is as uncertain as the absorption near the edge.", "The shift exceeds the gap that it corrects, so the strength of the absorption near the edge is uncertain. Where that absorption is strong, the index is uncertain too, even at long wavelengths. In a magnet one shift for all transitions is crude, and those within an ion's own shell, which colour many such crystals, are missing. With Np, spin–orbit coupling could lower the edge by anything from almost nothing to about 1.2 eV, and no value from this spectrum is corrected for that. If p, d or f levels of Np form a band edge, spin–orbit coupling mixes them, which can brighten a weak or forbidden transition, though not one that parity forbids, and can shrink the spread between polarisations. The 4f electrons of Pm are held in the core, so every transition from or to them is missing, and the real crystal can absorb light below these onsets. r²SCAN+rVV10 misplaces the f levels of Np, so the transitions from or to them are unreliable.", "The order of its spins splits polarisations that the given structure makes alike, so the spread of the onsets is unsure, and the birefringence may owe something to that order.", "A weaker band lies below the main absorption, and the onset at 1 per μm may be either's.", "The remaining notes are on the crystal's structure and ground state.", "The spins lie 8.2 Å or more apart and hardly couple, so they would be paramagnetic at all but the lowest temperatures.", "The ground state's band edges weren't searched for again with spin–orbit coupling, so its gap with that may be too wide."]}, "run_times": {"this_property": ["Our DFT code, HSE06 single point with band energies, 2 runs (30 atoms, 8 k-points, bands at 4 k-points, spin-polarised): 6.4 to 8.5 min each on 32 vCPUs.", "Our DFT code, PBEsol+U single point, 2 runs (30 atoms, 4 k-points, spin-polarised): 13 to 27 s each on 4 vCPUs (AMD EPYC).", "Our DFT code, PBEsol+U search for the lowest filling of the orbitals (30 atoms, 4 k-points, spin-polarised, light settings): 76 s on 4 vCPUs (AMD EPYC).", "Our DFT code, r²SCAN+rVV10 single point with independent-particle optics, 2 runs (30 atoms, 64 k-points, spin-polarised): 73 s (1 k-point for the optics, 101 empty bands) and 92 min (205 empty bands, k·p interpolation between the k-points) on 16 vCPUs (AMD EPYC).", "Together these used 33 vCPU-hours."]}}